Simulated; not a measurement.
{"formula": "Ag3CuS2", "space_group": "I4_1/amd", "property": "band gap under pressure", "method": {"name": "r²SCAN, from cells of slightly less and more volume with the shape and atoms relaxed, at 0 K", "program": "dft", "known_error": "In our tests of r²SCAN on nine mostly stiff crystals without moments, the gap's dE/d ln V was on average 1.0 eV from the measured one and its dE/dP 7 meV per GPa, though a soft crystal's error per GPa can be many times that."}, "notes": ["The remaining notes are on the crystal's structure and ground state.", "A real form can lie above another if it is made at high pressure or temperature. DFT can also misrank two forms, as r²SCAN puts rutile above anatase, and hcp Co above bcc.", "r²SCAN puts Cu's and Ag's filled d levels too high, so such a compound's gap is typically 0.6 to 1.1 eV too narrow, and can close."], "caution": "Some of these results are doubtful; see the notes after them.", "values": {"gap_slope_with_pressure_meV_per_GPa": null, "gap_slope_with_log_volume_eV": null, "least_direct_gap_slope_with_log_volume_eV": null, "hydrostatic_bulk_modulus_GPa": 33.7}, "structure": {"origin_choice": 2, "cell": {"a": 8.537, "c": 12.064}, "sites": [["Ag", "8c", 0, 0, 0], ["Ag", "16g", 0.3153, 0.5653, 0.875], ["Cu", "8e", 0, 0.25, 0.2245], ["S", "16h", 0, -0.0023, 0.2131]], "relaxed_in": "r²SCAN", "starting_structure": "a measured one from the Crystallography Open Database"}, "ground_state": {"method": "r²SCAN", "program": "dft", "energy_above_hull_meV_per_atom": 31, "band_gap_eV": 0.47, "magnetic_order": "none"}, "notes_on_the_results": {"notes": ["With 2% less and more volume (steps of 0.02 in ln V), and the shape and atoms relaxed, the pressure changes by +0.74 and −0.61 GPa, which is a bulk modulus of 33.7 GPa. Each 1% of volume changes a by 0.87% and c by −0.75%.", "The r²SCAN gap changes by −40 meV when squeezed and by +25 meV when stretched. Those make no single slope. The squeezed side alone gives a dE/d ln V of 1.99 eV and the stretched side 1.25, and neither counts as a result.", "The least direct gap changes by −36 meV when squeezed and by +25 meV when stretched. Those make no single slope. The squeezed side alone gives a dE/d ln V of 1.78 eV and the stretched side 1.25, and neither counts as a result.", "Its elastic constants didn't settle whether the structure is mechanically stable, and these results are for it with its symmetry kept.", "The remaining notes are on the crystal's structure and ground state.", "Another structure of this formula, one from the Materials Project in space group I4_1/a, lies 19 meV per atom below the crystal."]}, "run_times": {"this_property": ["r²SCAN relaxation in a fixed cell, 7 runs (24 atoms, 5×5×5 k-mesh): from 10 s (1 step) to 29 s (4 steps) on 16 vCPUs (AMD EPYC), summing to 2.4 min.", "r²SCAN single point with band energies, 3 runs (24 atoms, 75 k-points): from 12 s (bands at 32 k-points) to 15 s (bands at 33 k-points) on 16 vCPUs (AMD EPYC), summing to 41 s.", "Together these used 50 vCPU-minutes."]}}